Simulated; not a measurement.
{"formula": "Ba2SrO3", "space_group": "Immm", "property": "point defect", "of": {"defect": "interstitial Sr"}, "method": {"name": "HSE06 supercell at one k-point, with the atoms held where r²SCAN left them after a search in PBEsol, and corrected for its size", "program": "VASP 6.6.1, with our DFT code for the band gap and the permittivities, and pydefect 0.10.1 for the correction", "known_error": "This sort of defect wasn't checked systematically, but donors' levels deeper than 0.1 eV were 0.3 eV from measured ones on average, and anion vacancies' 0.5 eV."}, "notes": ["Charges from +2 to 0 were calculated, in a supercell of 54 atoms whose images lie 11.4 Å apart. There, at one mean-value k-point, away from Γ, VASP relaxed six defect structures with PBEsol, and then, with r²SCAN, the best at each charge that the defect held. A relaxation stops, often at its first step in the second functional, once it is predicted to gain under 4 meV more in the first or 8 meV in the second, and that gain is counted. One that runs out of steps may have up to 50 meV left. The size correction (after Kumagai and Oba) uses a static permittivity of 35 to 44 by axis.", "Only its likeliest places were calculated, so a lower one may have been missed. Only the nearest neighbours are listed, so longer bonds may be left out.", "The remaining notes are on the crystal's structure and ground state.", "The gap in r²SCAN is typically 20 to 30% too narrow, by our tests."], "caution": "Some of these results are doubtful; see the notes after them.", "values": {"host_band_gap_eV": 3.54, "stable_charges": [2, 1, 0], "further_charges_may_be_stable": true, "transition_levels": [{"charges": "+2/+1", "above_valence_band_eV": 3.53, "below_conduction_band_eV": 0.02, "kind": "shallow donor"}, {"charges": "+1/0", "above_valence_band_eV": 3.54, "below_conduction_band_eV": 0.0, "kind": "shallow donor"}]}, "structure": {"cell": {"a": 3.813, "b": 5.417, "c": 11.556}, "sites": [["Ba", "4i", 0, 0, 0.3346], ["Sr", "2a", 0, 0, 0], ["O", "2d", 0.5, 0, 0.5], ["O", "4j", 0.5, 0, 0.154]], "relaxed_in": "r²SCAN", "starting_structure": "a calculated one from the Alexandria database"}, "ground_state": {"method": "r²SCAN", "program": "our DFT code", "energy_above_hull_meV_per_atom": 21, "magnetic_order": "none"}, "notes_on_the_results": {"notes": ["VASP then ran HSE06 on two of the defect's structures and on the perfect cell, with the atoms held. Those are the states that were stable in r²SCAN or might become so, and the hybrid hasn't tested any other charge. The valence-band top is the perfect cell's highest level, moved by r²SCAN's step from its k-point to the true top, and the gap of 3.5 eV is HSE06's by our DFT code.", "As the Fermi level rises through the gap, the defect's charge goes from +2 to +1, then 0. (+2/+1) is shallow: no deeper state of its electron was found, and a hydrogen-like model with a calculated band mass of 0.49 free-electron masses binds it by roughly 0.017 eV. (+1/0) is shallow: no deeper state of its electron was found, and a hydrogen-like model with a calculated band mass of 0.49 free-electron masses binds it by under 0.01 eV. No negative state was found to be stable in the gap.", "Counting from the valence-band top, the study from r²SCAN's energies, in the same gap, has (+2/+1) shallow, about 0.017 eV from the conduction-band bottom by a hydrogen-like model; (+1/0) shallow, under 0.01 eV from the conduction-band bottom by a hydrogen-like model.", "At a charge of +2, it has 4 O at 2.31 Å.", "In HSE06 some of the charge is in a band at a charge of +1, so that state is left out.", "No run was made at a negative charge, since the search stops where PBEsol shows no level of the defect's own for more electrons, so such a state isn't ruled out.", "These further numbers aren't settled. A state at a charge of +1 isn't counted, since some of the charge is in a band. If it is counted, then by HSE06's own states, at +2 and +1, (+2/+1) lies 0.01 eV below the conduction-band bottom. The energy of so spread an electron depends on the cell. At its one k-point, the perfect crystal's lowest empty level lies 0.43 eV above the conduction-band bottom, and the electron gains up to 0.12 eV by exchange with itself.", "A shallow level's depth isn't the hybrid's own, since the model takes its mass and permittivity from the study in r²SCAN. HSE06 often makes so wide a gap too narrow, by a few tenths of an eV or, in the widest, by over 2 eV, so levels may lie further from one edge or both than is given, and one just inside the true gap may be missed.", "Another form of this crystal is 2 meV per atom lower, so this one may be unstable to a distortion that this supercell can't hold."]}, "run_times": {"this_property": ["Our DFT code, r²SCAN single point (6 atoms, 72 k-points): 7 s on 4 vCPUs (AMD EPYC).", "Our DFT code, HSE06 single point (6 atoms, 72 k-points): 13 s on 16 vCPUs (AMD EPYC).", "Our DFT code, r²SCAN single point with band energies (6 atoms, 144 k-points, bands at 4 k-points): 7 s on 4 vCPUs (AMD EPYC).", "Our DFT code, r²SCAN DFPT Γ-point phonons, permittivity and Born charges with their ground state (6 atoms, 128 k-points, further k-points of its own for the field's response): 13 s on 16 vCPUs (AMD EPYC).", "pydefect, finite-size charge corrections, 7 runs: 2 to 3 s each on 4 vCPUs (AMD EPYC), summing to 15 s.", "Its runs, timed or not, include those on the perfect crystal, and the semilocal search for the defect's structures."]}}